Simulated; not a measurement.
{"formula": "Sc3Ru2Ir", "space_group": "P4/mmm", "property": "relaxed structure and formation energy", "method": {"name": "r²SCAN", "program": "dft", "known_error": "On alloys and other crystals with few anions or none in our tests, it missed measured formation enthalpies by 0.05 eV per atom and volumes by 1.5% on average. Its competing phases and elements may have used any of our builds. Put on one zero, their energies agreed within 0.13 meV per atom in nine of ten, but about one magnetic run in fifty ended in another state."}, "notes": ["A learned potential took the relaxation's first steps, and DFT finished it. No distortion of lower symmetry was looked for, except any that an order of spins or orbitals brings, so the crystal may be unstable against one.", "The values with spin–orbit coupling rest on a further run, with no atom moved. All the others leave it out.", "The hull is built from a list of measured and predicted phases of these elements, in the same method. Most of those were relaxed by a learned potential and then loosely by DFT, which in a few left the potential's cell as it was.", "In our tests the cohesive energies of 22 transition metals missed by 0.4 eV per atom on average, and a compound carries its elements' errors in proportion.", "The states at the Fermi level are averaged over about 0.1 eV.", "A label such as Sc1 counts that element's sites, in the structure's order.", "The formation energy is relative to hcp Sc (ferromagnetic in r²SCAN, unlike the real metal; the moments lower that metal by about 40 meV per Sc atom), hcp Ru and fcc Ir."], "values": {"formation_energy_eV_per_atom": -0.77, "energy_above_hull_meV_per_atom": 14, "cohesive_energy_eV_per_atom": 6.07, "band_gap_eV": 0.0, "states_at_fermi_level_per_eV_per_atom": 0.51, "unenhanced_sommerfeld_coefficient_mJ_per_K2_per_mol_of_atoms": 1.2, "density_g_per_cm3": 8.96, "volume_Å3_per_atom": 16.34, "magnetic_order": "none", "formation_energy_with_spin_orbit_eV_per_atom": -0.761, "band_gap_with_spin_orbit_eV": 0.0, "states_at_fermi_level_with_spin_orbit_per_eV_per_atom": 0.51, "dimensions_of_bonding": 3, "is_polar": false, "nearest_neighbours_Å": {"Sc–Ru": 2.75, "Sc–Ir": 2.79}, "neighbours": {"Sc1": "8 Ru at 2.77 Å and 6 Sc (2 at 3.17 and 4 at 3.20 Å)", "Sc2": "4 Ru at 2.75 Å, 4 Ir at 2.79 Å and 6 Sc (1 at 3.17, 4 at 3.20 and 1 at 3.26 Å)", "Ru": "8 Sc (4 at 2.75 and 4 at 2.77 Å), 5 Ru (1 at 3.19 and 4 at 3.20 Å) and 1 Ir at 3.20 Å", "Ir": "8 Sc at 2.79 Å, 4 Ir at 3.20 Å and 2 Ru at 3.20 Å"}, "lowest_mixture_of_other_formulas": [{"formula": "Sc4Ru3Ir", "space_group": "I4/mmm", "share_of_atoms": 0.667, "formation_energy_eV_per_atom": -0.727, "structure_is_from": "Alexandria"}, {"formula": "Sc2RuIr", "space_group": "Fm-3m", "share_of_atoms": 0.333, "formation_energy_eV_per_atom": -0.895, "structure_is_from": "the Materials Project"}], "energy_above_that_mixture_meV_per_atom": 13}, "structure": {"cell": {"a": 3.196, "c": 9.598}, "sites": [["Sc", "1a", 0, 0, 0], ["Sc", "2g", 0, 0, 0.3301], ["Ru", "2h", 0.5, 0.5, 0.1664], ["Ir", "1d", 0.5, 0.5, 0.5]], "relaxed_in": "r²SCAN", "before_relaxation": {"source": "a calculated one from the Open Quantum Materials Database", "space_group": "P4/mmm", "cell": {"a": 3.205, "c": 9.633}, "sites": [["Sc", "1a", 0, 0, 0], ["Sc", "2g", 0, 0, 0.3297], ["Ru", "2h", 0.5, 0.5, 0.1665], ["Ir", "1d", 0.5, 0.5, 0.5]]}}, "notes_on_the_results": {"notes": ["The crystal lies 14 meV per atom above another structure of this formula, one built by analogy with a form of Sc₃Co₂Ir, in space group P-3m1. That structure has a formation energy of −0.784 eV per atom and 16.4 Å³ per atom, and is listed with 12 atoms in its primitive cell. On its own mesh of k-points, that structure's gap is zero in r²SCAN.", "The relaxed crystal is itself among the listed phases, one from OQMD.", "No lower state came from starting with parallel or opposed spins."]}, "run_times": {"relaxation_and_ground_state": ["The learned potential PET-MAD, first guess at the structure, which DFT may not use (6 atoms): 11 s on 4 vCPUs (AMD EPYC).", "r²SCAN single point, 13 runs: from 7 s (6 atoms, 324 k-points, light settings) to 29 s (12 atoms, 192 k-points, spin-polarised, light settings) on 4 vCPUs (AMD EPYC), summing to 3.2 min.", "r²SCAN relaxation (6 atoms, 384 k-points, 4 steps): 14 s on 4 vCPUs (AMD EPYC).", "r²SCAN relaxation (6 atoms, 968 k-points, 4 steps): 9 s on 16 vCPUs (AMD EPYC).", "r²SCAN single point with band energies (6 atoms, 432 k-points, bands at 234 k-points): 17 s on 4 vCPUs (AMD EPYC).", "r²SCAN single point with density of states (6 atoms, 243 k-points, 1,944-point k-mesh for the density of states): 13 s on 4 vCPUs (AMD EPYC).", "r²SCAN+SOC single point with density of states (6 atoms, 243 k-points, 1,944-point k-mesh for the density of states): 14 s on 16 vCPUs (AMD EPYC).", "Together these used 23 vCPU-minutes."]}}